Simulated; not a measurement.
{"formula": "Tl3PaV2Te6", "space_group": "C2/m", "property": "effective masses", "method": {"name": "r²SCAN+rVV10 without spin–orbit coupling or phonons, as the bare bands' conductivity masses, averaged over each edge's carriers at 300 K", "program": "The DFT code and BoltzTraP2 26.3.1"}, "notes": ["A carrier's mass is the harmonic mean over directions.", "The distance to the next band is the least at one k-point, among the states within 0.1 eV of the edge.", "A density-of-states mass is that of one band with both spins which would hold as many carriers.", "The moments are held in their order, which a real crystal may have lost at 300 K. Another order, even of nearly the same energy, can halve or double a heavy mass.", "In reality an actinide's 5f bands are much changed by spin–orbit coupling and by correlation, which are left out, so the figures for any edge that is made of them are only a rough guide.", "Coordinates of k are in the reciprocal axes of the conventional cell.", "The remaining notes are on the crystal's structure and ground state.", "Few compounds of Pa have been made, so a missing competing phase is likelier than usual.", "A partly filled 5f shell has several states in r²SCAN, and a calculation can end in one that is up to 0.1 eV per atom above the lowest, with another gap and another ranking of the magnetic orders.", "With moments on an open 5f shell, the gap in r²SCAN+rVV10 was typically one to two thirds of HSE06's in our tests, both without spin–orbit coupling, which may narrow them.", "r²SCAN+rVV10 can choose the wrong magnetic order, or give one to a crystal that really has none."], "caution": "Some of these results are doubtful; see the notes after them.", "structure": {"cell": {"a": 7.219, "b": 12.467, "c": 8.512, "beta": 106.44}, "sites": [["Tl", "2a", 0, 0, 0], ["Tl", "4g", 0, 0.3407, 0], ["Pa", "2d", 0, 0.5, 0.5], ["V", "4h", 0, 0.1679, 0.5], ["Te", "4i", 0.2155, 0, 0.6983], ["Te", "8j", 0.2427, 0.3254, 0.704]], "relaxed_in": "r²SCAN+rVV10", "starting_structure": "a calculated one from the Alexandria database"}, "values": {"electron_mass_mₑ": 34, "electron_masses_by_direction_mₑ": {"at 5° from the normal to the ab plane": 24, "along b": 40, "at 5° from a": 46}, "electron_density_of_states_mass_mₑ": 4.8, "effective_density_of_conduction_states_at_300_K_per_cm3": 2.6e+20, "conduction_bottom_at": "zone-boundary point k = (0, 1, 0)", "distance_to_the_next_conduction_band_of_its_spin_eV": 0.1, "distance_to_the_conduction_bottom_of_the_other_spin_eV": 0.26, "hole_mass_mₑ": 2.7, "hole_masses_by_direction_mₑ": {"along b": 2.4, "at 6° from [101]": 2.6, "at 16° from [10−1]": 3.3}, "hole_density_of_states_mass_mₑ": 4.1, "effective_density_of_valence_states_at_300_K_per_cm3": 2.1e+20, "valence_top_at": "near k = (0.11, 0.42, −0.1)", "distance_to_the_next_valence_band_of_its_spin_eV": 0.05, "distance_to_the_valence_top_of_the_other_spin_eV": 0.09}, "ground_state": {"method": "r²SCAN+rVV10", "program": "dft", "energy_above_hull_meV_per_atom": 0, "magnetic_order": "ferromagnetic"}, "notes_on_the_results": {"notes": ["HSE06 puts the valence top at zone-boundary point k = (0, 0, 0.5), so the holes' masses may differ from these.", "The real crystal may be a metal, without these band edges.", "The remaining notes are on the crystal's structure and ground state.", "The ground state's moments on protactinium are the spins alone, without the orbital moments that spin–orbit coupling brings. The real moments on protactinium, and their order, may be quite different, or they may vanish."], "on_the_method": {"known_error": "We have no test on magnets or on bands as narrow as its electrons', whose masses depend strongly on the functional, and whose real carriers often hop as small polarons."}}, "run_times": {"this_property": ["r²SCAN+rVV10 single point with band energies, 7 runs (12 atoms, 100 k-points, spin-polarised): from 18 s (bands at 1 k-point) to 90 s (bands at 320 k-points) on 16 vCPUs (Intel Xeon), summing to 6.2 min.", "BoltzTraP2, band interpolation and Boltzmann transport (12 atoms, 19 bands, 610 irreducible k-points): 52 s on 4 vCPUs (AMD EPYC).", "Together these used 1.7 vCPU-hours."]}}